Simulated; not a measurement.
{"formula": "CsEuAg2Te4", "space_group": "P4mm", "property": "orbital make-up of the electronic states", "method": {"name": "r²SCAN+rVV10, with Löwdin's projections of the states", "program": "our DFT code", "known_error": "In our tests on 61 crystals, our DFT code and VASP agreed within 0.05 eV on a centre and 1 point on a share nine times in ten, but another choice of orbitals often changes a share by 10 to 60% of itself, and typically moves a centre by 0.1 eV, or by 0.3 for an early metal's d and 0.7 for a metal's p."}, "notes": ["Our DFT code projects the states on free atoms' orbitals, made orthogonal by Löwdin's method, and our own script averages over energy, so counts and shares are approximate.", "A shell's centre is the mean energy of the middle 80% of its filled states, over all its element's atoms, and its marks are the means around their 10% and 90% points. Its count includes its share of the bonds, so a formally empty shell has one too.", "Energies are from the Fermi level, and states are counted down to −12 eV, or −17 for Cs 5p, Eu 5d, Te 5s and Te 5p. A shell may have gaps between its marks, so its centre is a mean and needn't be a level. Weight in a distant band can pull a mark far out, and the centre too.", "Densities of states are of both spins, and are converged to about 5%, except beside narrow peaks and in dips. Those at the Fermi level are averaged over about 0.1 eV, so beside a steep edge they take in its tail.", "The empty d shell of Cs isn't projected on, though those of Ca, Sr and Ba are. So the other atoms' figures take in part of that weight, and can read up to about a fifth higher than they would beside one of those three.", "The rest of the states lies in shells that aren't named, such as most elements' outer s, or in no orbital, as between the atoms. Most metals' empty p shells aren't projected on, so their neighbours' counts and shares take in part of that weight.", "The d shell of Eu is wide enough to take in part of the neighbours' states, so its weight in the filled states and at the Fermi level can be too high.", "These states are calculated without spin–orbit coupling, which would split Cs 5p, Eu 4f and Te 5p.", "The remaining notes are on the crystal's structure and ground state.", "r²SCAN puts Eu's filled 4f levels too high, which narrows the gap of a compound of divalent Eu or closes it, and its volume can be 5% too small."], "caution": "Some of these results are doubtful; see the notes after them.", "structure": {"cell": {"a": 4.483, "c": 12.364}, "sites": [["Cs", "1a", 0, 0, 0], ["Ag", "2c", 0.5, 0, 0.2954], ["Eu", "1b", 0.5, 0.5, 0.5325], ["Te", "1a", 0, 0, 0.4518], ["Te", "1b", 0.5, 0.5, 0.159], ["Te", "2c", 0.5, 0, 0.7368]], "relaxed_in": "r²SCAN+rVV10", "starting_structure": "a calculated one, made by putting other elements into a structure from the Materials Project or the Crystallography Open Database and relaxing it with the learned potential PET-OMat"}, "values": {"filled_shells": {"Cs 5p": {"electrons_per_atom": 6.0, "centre_eV": -9.0, "lower_mark_eV": -9.2, "upper_mark_eV": -8.8}, "Ag 4d": {"electrons_per_atom": 9.9, "centre_eV": -4.29, "lower_mark_eV": -5.1, "upper_mark_eV": -2.8}, "Eu 5d": {"electrons_per_atom": 1.7, "centre_eV": null, "lower_mark_eV": null, "upper_mark_eV": -1.1}, "Eu 4f": {"electrons_per_atom": 6.8, "centre_eV": -0.23, "lower_mark_eV": -0.4, "upper_mark_eV": -0.1}, "Te 5s": {"electrons_per_atom": 1.8, "centre_eV": -11.26, "lower_mark_eV": -12.5, "upper_mark_eV": -7.6}, "Te 5p": {"electrons_per_atom": 4.5, "centre_eV": -2.75, "lower_mark_eV": -5.1, "upper_mark_eV": -0.8}}, "states_at_the_fermi_level_per_eV_per_atom": 0.41, "mean_states_per_eV_per_atom_in_ranges_from_the_fermi_level": {"−1.5 to 0 eV": 1.08, "−0.3 to 0 eV": 2.51, "0 to 0.3 eV": 0.2, "0 to 1.5 eV": 0.13}, "shares_at_the_fermi_level_percent": {"Eu 4f": 71, "Te 5p": 24, "Ag 4d": 2, "Eu 5d": 1, "Te 5s": 1, "the rest": 1}, "states_at_the_fermi_level_per_eV_per_atom_of_its_element": {"Ag 4d": 0.033, "Eu 5d": 0.046, "Eu 4f": 2.29, "Te 5s": 0.008, "Te 5p": 0.19}}, "ground_state": {"method": "r²SCAN+rVV10", "program": "our DFT code", "energy_above_hull_meV_per_atom": 0, "magnetic_order": "ferromagnetic", "kind_of_order_is_decided_in_this_method": false}, "notes_on_the_results": {"notes": ["Part of Eu 5d lies far down, among the s bands, which pull its lower mark down to −11.5 eV, and can pull its centre too, which comes out at −3.96 eV, so neither is given as a value.", "Averaged over about 0.1 eV, the curve that gives the ranges' means has 0.680 at its own Fermi level, so the figures at the Fermi level depend much on how the states are smeared and sampled.", "Within 1.5 eV of the Fermi level the density of states, per eV and atom and averaged over about 0.1 eV, is highest (3.31) at −0.25 eV. It stays above half of that from −0.38 to −0.08 eV. Within 1.5 eV of the Fermi level it is lowest (0.10) at +0.85 eV.", "The remaining notes are on the crystal's structure and ground state.", "The magnetic order is undecided, since the lowest states are too close to rank with confidence.", "r²SCAN+rVV10 can choose the wrong magnetic order in a metal."]}, "run_times": {"this_property": ["Our DFT code, r²SCAN+rVV10 single point with density of states, 2 runs (8 atoms, 1,350-point k-mesh for the density of states, spin-polarised): 1.7 min (192 k-points) and 3.8 min (720 k-points) on 16 vCPUs (Intel Xeon)."]}}